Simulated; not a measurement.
{"formula": "Li2AgNpSe4", "space_group": "P2/m", "property": "orbital make-up of the electronic states", "method": {"name": "r²SCAN, with Löwdin's projections of the states", "program": "our DFT code", "known_error": "In our tests on 61 crystals, our DFT code and VASP agreed within 0.05 eV on a centre and 1 point on a share nine times in ten, but another choice of orbitals often changes a share by 10 to 60% of itself, and typically moves a centre by 0.1 eV, or by 0.3 for an early metal's d and 0.7 for a metal's p."}, "notes": ["Our DFT code projects the states on free atoms' orbitals, made orthogonal by Löwdin's method, and our own script averages over energy, so counts and shares are approximate.", "A shell's centre is the mean energy of the middle 80% of its filled states, over all its element's atoms, and its marks are the means around their 10% and 90% points. Its count includes its share of the bonds, so a formally empty shell has one too.", "Energies are from the Fermi level, and states are counted down to −12 eV, or −17 for Np 6d and Se 4p. A shell may have gaps between its marks, so its centre is a mean and needn't be a level. Weight in a distant band can pull a mark far out, and the centre too.", "In reality the 5f states of Np are much changed by spin–orbit coupling and by correlation, which are left out, so their figures are only a rough guide.", "Densities of states are of both spins, and are converged to about 5%, except beside narrow peaks and in dips. Those at the Fermi level are averaged over about 0.1 eV, so beside a steep edge they take in its tail.", "The rest of the states lies in shells that aren't named, such as most elements' outer s, or in no orbital, as between the atoms. Most metals' empty p shells aren't projected on, so their neighbours' counts and shares take in part of that weight.", "The d shell of Np is wide enough to take in part of the neighbours' states, so its weight in the filled states and at the Fermi level can be too high.", "These states are calculated without spin–orbit coupling, which would split Se 4p.", "The remaining notes are on the crystal's structure and ground state.", "A partly filled 5f shell has several states in r²SCAN, and a calculation can end in one that is up to 0.1 eV per atom above the lowest, with another gap and another ranking of the magnetic orders.", "The ground state's moments on neptunium are the spins alone, without the orbital moments that spin–orbit coupling brings. The real moments on neptunium, and their order, may be quite different, or they may vanish.", "r²SCAN puts the filled 5f levels of neptunium too high and the empty ones too low, which can close a gap.", "r²SCAN can give a metal moments that are too large, or that the real one lacks, and can choose the wrong order."], "values": {"filled_shells": {"Ag 4d": {"electrons_per_atom": 9.7, "centre_eV": -3.85, "lower_mark_eV": -4.5, "upper_mark_eV": -2.2}, "Np 6d": {"electrons_per_atom": 2.3, "centre_eV": null, "lower_mark_eV": null, "upper_mark_eV": -1.6}, "Np 5f": {"electrons_per_atom": 4.0, "centre_eV": -1.1, "lower_mark_eV": -2.1, "upper_mark_eV": -0.5}, "Se 4p": {"electrons_per_atom": 4.7, "centre_eV": -2.36, "lower_mark_eV": -4.2, "upper_mark_eV": -0.7}}, "states_at_the_fermi_level_per_eV_per_atom": 0.37, "mean_states_per_eV_per_atom_in_ranges_from_the_fermi_level": {"−1.5 to 0 eV": 0.79, "−0.3 to 0 eV": 0.51, "0 to 0.3 eV": 0.36, "0 to 1.5 eV": 0.41}, "shares_at_the_fermi_level_percent": {"Se 4p": 69, "Np 5f": 13, "Ag 4d": 13, "Np 6d": 2, "the rest": 3}, "states_at_the_fermi_level_per_eV_per_atom_of_its_element": {"Ag 4d": 0.39, "Np 6d": 0.07, "Np 5f": 0.39, "Se 4p": 0.52}}, "structure": {"cell": {"a": 6.596, "b": 4.075, "c": 6.882, "beta": 108.21}, "sites": [["Li", "1a", 0, 0, 0], ["Li", "1e", 0.5, 0.5, 0], ["Ag", "1f", 0, 0.5, 0.5], ["Np", "1g", 0.5, 0, 0.5], ["Se", "2m", 0.2535, 0, 0.7575], ["Se", "2n", 0.2458, 0.5, 0.2488]], "relaxed_in": "r²SCAN", "starting_structure": "a calculated one from the Alexandria database"}, "ground_state": {"method": "r²SCAN", "program": "our DFT code", "energy_above_hull_meV_per_atom": null, "magnetic_order": "antiferromagnetic"}, "notes_on_the_results": {"notes": ["Part of Np 6d lies far down, among the s bands, which pull its lower mark down to −12.6 eV, and can pull its centre too, which comes out at −4.26 eV, so neither is given as a value.", "Unaveraged, the density of states per eV and atom is under 0.002, as in a gap or a very light band, from about +0.43 to +0.73 eV.", "The remaining notes are on the crystal's structure and ground state.", "The d and f electrons can settle in several states here, and a plain start needn't reach the lowest. So after a first relaxation and search of the magnetic orders, our DFT code searched for it, on coarse settings and with no symmetry imposed. The r²SCAN structure and order were then found again, starting from that search's orbitals. A lower state may still exist, as in a larger cell. The crystal isn't compared with competing phases, since their orbitals weren't searched in that way. The ground state wasn't run with spin–orbit coupling, since such a run can't be started from chosen orbitals here."]}, "run_times": {"this_property": ["Our DFT code, r²SCAN single point with density of states (16 atoms, 162 k-points, 800-point k-mesh for the density of states, spin-polarised): 5.5 min on 16 vCPUs (Intel Xeon)."]}}